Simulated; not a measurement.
{"formula": "GaOF", "space_group": "Pmmn", "property": "effective masses", "method": {"name": "r²SCAN+rVV10 without spin–orbit coupling or phonons, as the bare bands' conductivity masses, averaged over each edge's carriers at 300 K", "program": "The DFT code and BoltzTraP2 26.3.1", "known_error": "In our tests against HSE06 with spin–orbit coupling, r²SCAN's mean masses were 8% off for the electrons of 12 semiconductors and 13% off for the holes of nine, which were mostly too light."}, "notes": ["The layers lie in the ab plane.", "A carrier's mass is the harmonic mean over directions.", "The distance to the next band is the least at one k-point, among the states within 0.1 eV of the edge.", "Values are capped at 50 mₑ. A heavier mass is only rough, and the interpolation's noise can make it far too light.", "The remaining notes are on the crystal's structure and ground state.", "The gap in r²SCAN+rVV10 is typically 20 to 30% too narrow, by our tests."], "caution": "The crystal's structure or ground state is in some doubt; see the notes after the results.", "values": {"electron_mass_mₑ": 0.38, "electron_masses_by_direction_mₑ": {"along b": 0.35, "along a": 0.36, "along c": 0.46}, "electron_mass_within_layers_mₑ": 0.36, "electron_density_of_states_mass_mₑ": 0.38, "effective_density_of_conduction_states_at_300_K_per_cm3": 5.9e+18, "conduction_bottom_at": "Γ", "distance_to_the_next_conduction_band_eV": 2.86, "hole_mass_mₑ": 1.6, "hole_masses_by_direction_mₑ": {"along a": 0.65, "along b": 2.8, "along c": "over 50"}, "hole_mass_within_layers_mₑ": 1.1, "hole_density_of_states_mass_mₑ": 4.4, "effective_density_of_valence_states_at_300_K_per_cm3": 2.3e+20, "valence_top_at": "Γ", "distance_to_the_next_valence_band_eV": 0.84}, "structure": {"origin_choice": 2, "cell": {"a": 2.99, "b": 3.767, "c": 5.652}, "sites": [["Ga", "2a", 0.25, 0.25, 0.1579], ["O", "2b", 0.25, 0.75, 0.0873], ["F", "2b", 0.25, 0.75, 0.6277]], "relaxed_in": "r²SCAN+rVV10", "starting_structure": "a guess, made by putting other elements into a known structure and scaling its cell"}, "ground_state": {"method": "r²SCAN+rVV10", "program": "dft", "energy_above_hull_meV_per_atom": 64, "magnetic_order": "none"}, "notes_on_the_results": {"notes": ["Holes, whose edge lies at Γ: 0.65 mₑ along a, 2.76 along b and 3800 along c, with a harmonic mean of 1.57. Within the layers the mass runs from 0.65 mₑ along a to 2.76 along b, with a harmonic mean of 1.05. Their density-of-states mass, with all bands and valleys, is 4.43 mₑ. At the edge's own wavevector, the next band lies 1.36 eV lower. Among the states within 0.1 eV of the edge, that vertical distance falls to about 0.84 eV.", "The remaining notes are on the crystal's structure and ground state.", "The crystal's relaxation moved far from the starting structure.", "Another structure of this formula, one from OQMD in space group P4_12_12, lies 48 meV per atom below the crystal."]}, "run_times": {"this_property": ["r²SCAN+rVV10 single point with band energies, 5 runs (6 atoms, 144 k-points): from 7 s (bands at 150 k-points) to 10 s (bands at 320 k-points) on 4 vCPUs (AMD EPYC), summing to 41 s.", "BoltzTraP2, band interpolation and Boltzmann transport (6 atoms, 3 bands, 664 irreducible k-points): 10 s on 4 vCPUs (AMD EPYC).", "Together these used 3.4 vCPU-minutes."]}}